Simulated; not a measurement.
{"formula": "Ba3SnO4", "space_group": "Pmn2_1", "property": "Bader charges", "method": {"name": "r²SCAN, with Bader's analysis of the density", "program": "our DFT code", "known_error": "In our tests on over 100 crystals, our DFT code's and VASP's mean charges of an element differed by 0.01 e in the median, and by about 0.3 e at most, in perchlorates, where our DFT code's match a calculation with all the electrons."}, "notes": ["A Bader charge is not an oxidation state: in a salt it's usually smaller, and in an alloy it also counts how the atoms share the space.", "Our own script averages the atoms' charges, and gives any maximum of the density on a bond between two like atoms of a non-metal or metalloid to those atoms.", "The values leave out spin–orbit coupling.", "The remaining notes are on the crystal's structure and ground state.", "The gap in r²SCAN is typically 20 to 30% too narrow, by our tests."], "caution": "The crystal's structure or ground state is in some doubt; see the notes after the results.", "structure": {"cell": {"a": 10.451, "b": 5.561, "c": 5.574}, "sites": [["Ba", "2a", 0, 0.2431, 0], ["Ba", "4b", 0.2506, 0.7486, 0.0081], ["Sn", "2a", 0, 0.7514, 0.5087], ["O", "2a", 0, 0.1163, 0.4806], ["O", "2a", 0, 0.7357, 0.8742], ["O", "4b", 0.2491, 0.2394, 0.022]], "relaxed_in": "r²SCAN", "starting_structure": "a calculated one from the Alexandria database"}, "values": {"mean_charges_e": {"Ba": 1.51, "Sn": 1.18, "O": -1.43}, "mean_basin_volumes_Å3": {"Ba": 24.5, "Sn": 23.5, "O": 16.3}}, "ground_state": {"method": "r²SCAN", "program": "our DFT code", "energy_above_hull_meV_per_atom": 74, "magnetic_order": "none"}, "notes_on_the_results": {"notes": ["The remaining notes are on the crystal's structure and ground state.", "The crystal's relaxation moved far from the starting structure."]}, "run_times": {"this_property": ["Our DFT code, r²SCAN single point with Bader charges (16 atoms, 144 k-points): 32 s on 4 vCPUs (AMD EPYC)."]}}